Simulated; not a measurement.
{"step": "Ta(CH3O)* + H* → Ta* + CH3OH*", "face": "ε-TaN(10-11)", "about": "Part of a network of reactions for the thermal atomic layer deposition of TaN on itself. The slab was cut from the crystal at rev-vdW-DF2's lattice (a = 5.210, c = 2.913 Å), and is 9.2 Å thick, with its lowest 58% of atoms held and N outermost. In rev-vdW-DF2 it had the lowest surface energy of 12 endings with the film's own formula, of 4 low-index faces that aren't polar, each in its smallest cell. In rev-vdW-DF2's tests of this slab with Cl, CO and an adatom, a finer k-mesh than the energies' moved an energy of adsorption by up to 0.02 eV (0.7%), a wider cell (where the site was the same) by 0.006 eV (0.3%), and more held layers by 0.03 eV (1.1%), where the percentages are of those energies' mean size. Vibrations are taken on a rigid slab, so by the reduced mass the stretch of a bond to one of its N, other than H's, can be a quarter or more too low. The film is taken to be this form of the crystal, though it may grow in another, or be amorphous.", "method": "Plane-wave PAW DFT in our DFT code. rev-vdW-DF2 made the structures and vibrations, from starts that learned potentials proposed, and r²SCAN+rVV10, optB88-vdW and RPBE are single points on those structures. optB88-vdW is close kin to rev-vdW-DF2, so their agreement shows little, and RPBE has no dispersion, so it binds large fragments too weakly. A star marks what is adsorbed. Each fragment is alone in its cell on a clean face, where a film that grows is crowded and rough. Energies are electronic, with no zero-point energy unless they say so. The slab is Ta48N48, with its lowest 56 atoms held, in a cell of 1.12 nm² by 27.5 Å, with a dipole correction. Its k-mesh is 2×2 shifted for structures and 3×3 shifted for energies, which are extrapolated from a Gaussian smearing of 0.2 eV. Each energy had a search for lower electronic states. rev-vdW-DF2's also tested for a magnet, and the other methods have spin only where it found one. Wavenumbers are with the slab held still, so by the reduced mass the stretch of a bond to one of its atoms is too low, by up to about half where that atom is much the lighter. Reactants and products are each at their lowest found, and apart, from runs that aren't among those timed here. Atoms count as bonded within 1.22 times the sum of their covalent radii plus 0.1 Å, and hollows of different stacking aren't told apart.", "search": "The learned potential PET-MAD began 18 scans and 40 guesses with the bonds half made, and refined the lowest. DFT tried 1 of the lowest paths, and a lower one may exist. Moves between sites and conformers are taken to be faster than the step. One calculator jumped between all these structures, which is the likely cause of any warning on its trajectory's energy.", "known_errors": ["Against 15 barriers of small molecules on Ru, Rh, Ir and NiAl, derived from measurements (three are those of functionals that match molecular beams, one of them RPBE), the mean absolute error was 0.41 eV (46% of the mean size) in rev-vdW-DF2, 0.50 (55%) in r²SCAN+rVV10, 0.35 (39%) in optB88-vdW and 0.16 (18%) in RPBE. On average rev-vdW-DF2 put the 7 from the gas 0.56 eV (77%) too low, the 5 splittings on the surface 0.29 eV (31%) too low and the 3 recombinations 0.28 eV (22%) too high. In rev-vdW-DF2, 29 differences between them of over 0.2 eV (0.87 on average) were 58% off, and 86% had the right sign. So rev-vdW-DF2 missed our pass mark (0.2 eV and 25%, with differences under 50% off and 85% right in sign). RPBE met it. Trends between faces are barely tested. No measured case had a halogen, a precursor or a large ligand, or was on Mo or a silicide.", "In all 26 whole reactions that were checked against tabulated enthalpies (of metal halides, carbonyls and RuO₄), all four methods put the way from the gaseous precursor to the film too far uphill, by a mean 1.6 to 1.9 eV a molecule (47% to 57% of the mean size). Their spread doesn't show this error, and how it's shared among the steps is unknown.", "A random 162 steps were searched again on PET-MAD alone, about three times as hard and from another seed. In rev-vdW-DF2 its top was over 0.1 eV lower (about 14% of a typical barrier) in 24, and that much higher in 11. Only 10 of the lower ones were converged saddles that lead to the products, and those were at most 0.5 eV lower.", "As a test of the program alone, VASP made r²SCAN+rVV10 single points on the same structures for 1099 steps of smaller fragments without spin. Its barriers differed from our DFT code's by a mean 0.004 eV (0.6% of their mean size), and by at most 0.03."], "outcome": "On the lowest proposed path DFT couldn't converge this step's saddle, so the barrier is only an estimate, which may be too high or too low. The top is no stationary point: DFT relaxed it with its reacting coordinates held where PET-MAD's path was highest, and with springs on any other bond within the adsorbate that was about to part. ", "reaction_energy_eV": {"rev-vdW-DF2": 2.29, "r²SCAN+rVV10": 2.41, "optB88-vdW": 2.31, "RPBE": 2.51, "range": "0.22 eV, 9% of their mean size (0.12 eV without RPBE)", "signs": "agree"}, "in_rev-vdW-DF2": {"apart": {"Ta(CH3O)*": "Ta to 2 N and 4 Ta", "H*": "H to 2 Ta", "Ta*": "Ta to 2 N and 4 Ta", "CH3OH*": "O to 1 Ta"}, "at_the_top": {"bonds_to_the_slab_Å": {"Ta1–N(s)": [2.0, 2.01], "Ta1–Ta(s)": [2.78, 2.81, 3.11, 3.24], "H4–Ta(s)": [2.19]}, "own_bonds_Å": {"C2–H3": 1.1, "C2–H4": 1.15, "C2–H5": 1.1, "C2–O6": 1.41, "O6–H7": 0.98}, "bader_charge_e": 0.77, "bader_charges_e": {"Ta1": 0.85, "C2": 0.46, "H3": 0.05, "H4": -0.08, "H5": 0.02, "O6": -1.12, "H7": 0.58}, "work_function_eV": {"clean": 4.28, "with_it": 3.73}, "d_band_centre_of_the_bonded_atoms_when_clean_eV": 0.92, "largest_move_of_a_slab_atom_Å": 0.23, "wavenumbers_cm-1": "60i 48 78 105 133 149 185 186 369 561 1022 1054 1119 1342 1351 1398 1514 2402 2920 3008 3392", "structure_Å": "Ta1 0.00 0.00 0.92; C2 1.61 4.49 2.07; H3 2.15 4.54 3.03; H4 2.43 4.16 1.34; H5 1.21 5.50 1.85; O6 0.61 3.50 2.14; H7 -0.14 3.75 1.56; Ta(s) -1.70 0.12 -1.28; Ta(s) 0.24 2.68 -0.88; Ta(s) 0.29 -2.53 -0.86; N(s) 0.36 0.64 -0.96; Ta(s) 2.43 0.02 -0.49; N(s) -1.19 -1.44 0.20; Ta(s) 2.50 5.29 -0.54"}}, "run_times": ["a search for a fragment's poses with the learned potential PET-MAD (102 atoms): 838 s on 16 vCPUs (Intel Xeon).", "a search for a step's saddles with the learned potential PET-MAD (103 atoms): 1,836 s on 16 vCPUs (Intel Xeon).", "rev-vdW-DF2 search for a saddle and its ends in our DFT code, with the learned potential PET-MAD choosing the steps (103 atoms): 1,152 s on 16 vCPUs (AMD EPYC).", "rev-vdW-DF2 relaxation of a slab in our DFT code (96 atoms): 72 s on 16 vCPUs (AMD EPYC).", "rev-vdW-DF2 single point on a slab in our DFT code, with a search for lower electronic states, 3 runs (96 to 103 atoms): 88 to 1,288 s each on 16 vCPUs (AMD EPYC, Intel Xeon).", "r²SCAN+rVV10 single point on a slab in our DFT code, with a search for lower electronic states, 2 runs (96 to 103 atoms): 280 to 345 s each on 16 vCPUs (AMD EPYC).", "optB88-vdW single point on a slab in our DFT code, with a search for lower electronic states, 2 runs (96 to 103 atoms): 127 to 240 s each on 16 vCPUs (Intel Xeon).", "RPBE single point on a slab in our DFT code, with a search for lower electronic states, 2 runs (96 to 103 atoms): 103 to 198 s each on 16 vCPUs (Intel Xeon).", "rev-vdW-DF2 force constants of an adsorbate by finite differences in our DFT code, 2 runs (103 atoms): 2,251 to 2,473 s each on 16 vCPUs (Intel Xeon)."]}